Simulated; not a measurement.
{"material": "amorphous Sb₅₄Si₁₄Se₃₂", "family": "selector and phase-change alloys", "design": {"base": "Sb", "second": "Se", "second_percent": 32, "third": "Si", "third_percent": 14, "fourth": null, "fourth_percent": 0}, "nominal_atomic_percent": {"Sb": 54.0, "Se": 32.0, "Si": 14.0}, "method": "A learned potential (a NEP) cooled 6 melts of about 100 atoms (starting temperature 1200 K) at 0.7 K/ps, under 0.3 GPa, and another, PET-MAD, annealed them. r²SCAN+rVV10 then relaxed each glass's atoms and volume at 0 K. The melts were cooled under a load, which was chosen to bring six trial glasses near their measured densities. So fast a quench leaves more disorder than a real glass has, and the composition may really crystallise or unmix. The cells were relaxed in r²SCAN+rVV10 at one k-point, without spin, first by VASP and then more tightly by our DFT code, which moved a cell's atoms by up to 0.17 Å. The density, the neighbours, the spectrum and HSE06's levels are our DFT code's, of the cells as it left them. The moduli, the formation energy and any dielectric constant are VASP's, of the cells as VASP had left them. A cell counts as relaxed if no force is over 0.15 eV/Å. A learned potential proposes how the ions follow a strain or a field, and directions in which it slides are pinned. That can leave one cell's modulus a fifth too high. The moduli are Voigt's averages, an upper bound. Neighbours are counted within 0.4 Å of the sum of their covalent radii but not across four-membered rings, and their means are over the atoms. The mean bond length averages each kind of bond's median. The formation energy is from the elements' crystals and molecules, whose runs had their own cutoff and k-meshes, with no correction. The electrons' responses are plain r²SCAN's. The spectrum is our DFT code's, of independent electrons on a 2×2×2 mesh, with the empty bands raised by HSE06's shift. Tauc's line is fitted where α is 100,000 to 400,000 per cm. The index is at 1550 nm, from that spectrum alone. The index leaves out the defects' absorption, below the Tauc gap or under 0.25 eV in r²SCAN. A nearly gapless cell's index can be a fifth from the others'. In plain r²SCAN the mean gap of the cells is 0.50 eV at Γ, but 0.21 eV on the spectrum's mesh, so a gap at Γ can overstate a cell's band gap.", "check_against_measurements": {"summary": "Against measurements on chalcogenide films and glasses, this method's mean error, and its root-mean-square error in a change, were: density 3% low and 4% (32 cases, and 1 with no value); Young's modulus 14% low and 20% (32 cases); index 7% high and 11% (18 cases); dielectric constant κ 4% high and 24% (8 cases, and 2 with no value); Tauc gap 22% low and 29% (27 cases). Over amorphous materials of all sorts, they were 1% high and 2% for 50 bond lengths, and 1% high and 13% for 53 coordination numbers. Between like materials the Tauc gap did no better than predicting no change. There were too few cases to judge dielectric constant κ. No formation energy or thermal conductivity was compared. The check didn't have our DFT code's relaxation, spectra and levels, so the errors with those are untested.", "properties": {"density": {"bar": "met", "least_change_taken_as_resolved": "10%"}, "Young's modulus": {"bar": "missed, with an error in a change of 20%, against a bar of 13% and 44% for predicting no change", "least_change_taken_as_resolved": "22%"}, "refractive index": {"bar": "missed, with an error in a change of 11%, against a bar of 3.5% and 22% for predicting no change", "least_change_taken_as_resolved": "13%"}, "mean bond length": {"bar": "missed, with an error in a change of 2.7% among films, against a bar of 2% and 22% for predicting no change", "least_change_taken_as_resolved": "4%"}, "mean coordination number": {"bar": "missed, with an error in a change of 13% (15% among films), against a bar of 10% and 69% for predicting no change", "least_change_taken_as_resolved": "17%"}}, "failed": {"Tauc gap, between like materials": "an error in a change of 29%, against a bar of 9% and 24% for predicting no change"}}, "caution": "Some of these results are doubtful; see the notes after them.", "density_g_per_cm3": {"mean": 5.034, "standard_error": 0.023, "cells": 6}, "youngs_modulus_gpa": null, "refractive_index": {"mean": 4.219, "standard_error": 0.129, "cells": 6}, "tauc_gap_ev": {"mean": 0.493, "standard_error": 0.102, "cells": 6}, "mean_coordination": {"mean": 2.883, "standard_error": 0.01, "cells": 6}, "mean_bond_length_angstrom": {"mean": 2.654, "standard_error": 0.002, "cells": 6}, "formation_energy_ev_per_atom": {"mean": -0.082, "standard_error": 0.004, "cells": 6}, "reuss_lower_bound_on_youngs_modulus_gpa": null, "neighbours": {"Sb": {"Sb": {"number": 2.685, "median_distance_angstrom": 2.897}, "Se": {"number": 0.33, "median_distance_angstrom": 2.639}, "Si": {"number": 0.111, "median_distance_angstrom": 2.608}}, "Se": {"Sb": {"number": 0.557, "median_distance_angstrom": 2.639}, "Si": {"number": 1.427, "median_distance_angstrom": 2.294}}, "Si": {"Sb": {"number": 0.429, "median_distance_angstrom": 2.608}, "Se": {"number": 3.262, "median_distance_angstrom": 2.294}, "Si": {"number": 0.31, "median_distance_angstrom": 2.348}}}, "spectrum": {"note": "Near and below the gap it includes the defect states that so fast a quench leaves. There one cell's transition can dominate, and so coarse a mesh can exaggerate it. Points that those lowest transitions dominate are left out.", "photon_energy_ev": [1.0, 1.5, 2.0, 2.5, 3.0, 3.5], "epsilon_2": [6.794, 10.107, 12.364, 14.405, 14.682, 13.943]}, "each_cells_hse06_gap_between_levels_at_gamma_ev": [0.737, 0.563, 0.713, 0.766, 0.586, 0.616], "hse06_shift_of_the_spectrum_ev": 0.236, "each_cells_refractive_index": [4.143, 4.106, 4.79, 4.125, 4.22, 3.933], "notes_on_the_results": {"known_limit": "A later test found that the cells of amorphous Sb₅₄Si₁₄Se₃₂ have partly unmixed. On average, Sb is 81% of the atoms in a cell's richer half and 29% in the other, where a random mix would give about 62% and 46%. The means over the cells may therefore depend on their size, and needn't be a uniform film's.", "why_null": "Values of youngs_modulus_gpa and reuss_lower_bound_on_youngs_modulus_gpa that aren't known to be sound are left out.", "remarks": ["Cell 1 gave no response to a field. The electrons didn't reach self-consistency.", "Cell 2 gave no response to a field. As VASP had left it, its gap in r²SCAN is under 0.25 eV, which is too narrow for a finite field.", "Cell 3 gave no response to a field. The electrons didn't reach self-consistency.", "Cell 4 gave no response to a field. As VASP had left it, its Born charges missed their sum rule by over 0.1 e an atom, as a stalled run's can, and it is left out.", "HSE06's highest filled and lowest empty levels at Γ may be a defect's.", "HSE06's shift is how much further apart it puts the six levels on each side of the gap, on average, than r²SCAN does.", "Tauc's line is fitted to the cells' mean r²SCAN spectrum of independent electrons, raised by HSE06's shift, where α is 100,000 to 400,000 cm⁻¹.", "The cells that have a spectrum have a mean density of 5.034 g/cm³.", "These cells' mean spectrum absorbs at the index's wavelength (α is about 50,000 cm⁻¹), so that figure is the real part."]}, "run_times": ["melt and quench on a learned NEP in LAMMPS, and an anneal on PET-MAD-S 1.6, 6 runs (100 atoms): 999 to 1,168 s each on 4 vCPUs (AMD EPYC).", "r²SCAN+rVV10 relaxation in our DFT code, 6 runs (100 atoms): 73 to 216 s each on 8 vCPUs (AMD EPYC, Intel Xeon).", "r²SCAN optical spectrum and HSE06 levels in our DFT code, 6 runs (100 atoms): 113 to 178 s each on 16 vCPUs (AMD EPYC, Intel Xeon)."]}